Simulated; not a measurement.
{"material": "amorphous SiO₂/largely crystalline HfO₂ with an oxide layer of 50% Mg and 50% Ti", "family": "dipole layers between amorphous silica and largely crystalline hafnia", "design": {"dopant": "Mg", "codopant": "Ti", "share": 50}, "added_cations_1e14_per_cm2": {"Mg": 3.63, "Ti": 3.63}, "method": "Learned potentials made this structure. NEP89 quenched the two films, and PET-MAD relaxed them, and then, with every mass set to 25 u, melted the middle of the stack at 5000 K, held it at 3200 K for 4.5 ps, cooled it to 1400 K in 9 ps and then to 100 K, and relaxed it. r²SCAN at 500 eV (PAW, Γ point, dipole correction) then relaxed it for up to 12 steps, towards 0.12 eV/Å. Atoms tagged 0 stayed where the potentials put them, and those tagged 2 moved as one body. The undoped stacks' and crystalline oxides' values were calculated beforehand in the DFT code, with the same PAW files. A threshold shift is the vacuum step of a blank, which is the same stack with a layer of HfO₂, less this stack's.", "check_against_measurements": "This method missed its check: for six elements, differences between mean shifts were 0.32 V off, where 0.25 was allowed and predicting no change gives 0.44. That supports a large change's direction, and not its size. The other quantities are unchecked. Measured with Ti alone, in other stacks: about +0.25 V for 1 nm of its oxide (Maeng et al., Applied Physics Letters 96, 082905, 2010).", "limits": "There is no silicon channel, gate metal or fixed charge, and the layer was put at the interface by hand. The potentials have no explicit long-range electrostatics. PET-MAD's energies favour large dipoles more than r²SCAN's do, so it probably exaggerates differences between layers. The slab's free faces can set its gap. The melt's height is fixed by an assumed volume for each oxide, which the added thickness mostly repeats.", "note": "This is one small glass. Its step scatters from glass to glass by 0.6 to 1.2 V, depending on the layer, so only the mean of many is a prediction. A state's shares are as the DFT code divides it among the atoms, and another division would give other shares.", "zero_of_the_shifts": "The blank only adds HfO₂ to HfO₂, which should shift nothing, yet its vacuum step lies 0.26 ± 0.05 V from that of the stack with no layer, for an unknown cause. So the zero of these shifts is unsure by about that much, and those from the blank were mostly more negative than the measured ones. This layer's mean shift is negative from the blank and positive from the stack with no layer, so the calculation doesn't show which way it moves a threshold.", "threshold_shift_of_all_cells_V": {"mean": -0.203, "standard_error": 0.084, "cells": 128, "mean_from_the_stack_with_no_layer": 0.062}, "r2SCAN": {"vacuum_step_hafnia_less_silica_eV": -2.032, "slab_gap_eV": 2.48, "highest_filled_state_shares": {"O": 0.94, "Si": 0.05, "Hf": 0.0, "Ti": 0.0, "Mg": 0.01}, "lowest_empty_state_shares": {"O": 0.19, "Si": 0.0, "Hf": 0.03, "Ti": 0.78, "Mg": 0.0}, "threshold_shift_V": 1.284, "largest_force_left_eV_per_angstrom": 0.108, "dopants": {"Mg": {"effective_coordination_number": 4.34, "oxygen_bond_angstrom": 2.06, "share_of_its_oxygens_on_Si": 0.78, "share_of_its_oxygens_on_Hf": 0.39}, "Ti": {"effective_coordination_number": 4.39, "oxygen_bond_angstrom": 1.876, "share_of_its_oxygens_on_Si": 0.37, "share_of_its_oxygens_on_Hf": 0.68}}, "Si_O_Si_bridges": 40, "oxygens_on_one_Si": 17, "O_O_bonds": 0}, "structure_from_the_learned_potentials": {"cell_angstrom": [10.5, 10.5, 28.0], "elements": "O Si Si O Si Si O O O O O O O O Si Si O Si O O Si O Si O O O O O O O O O Si Si Si Si O Si O O O O O O O O O Si Si Si O O Si O Si Si Si O O Si O Si O O O O O O O O Si O O O O Hf O Hf Hf O O Hf O O Hf O O O O O O O O O Hf O O O O Hf Hf O Hf Hf Hf O O Hf O Hf O O Hf Hf Hf O Hf O Hf Hf O Hf O O O O O O O O O O O O Hf O O Hf O O Hf Hf O O Ti O O O Mg O Mg O Ti Mg Mg Ti Ti O O O O O O O", "tags": "00111101010010011110101010000111100000111001111110000100010111100000100121211221211121122222111212121221122221222221121211111112212111122221121211111111111111111111", "positions_angstrom": [[3.792, 8.636, 7.476], [7.759, 6.128, 5.743], [9.348, 2.03, 9.406], [0.24, 8.778, 10.326], [0.575, 8.099, 8.747], [9.795, 9.899, 11.026], [2.529, 9.743, 5.547], [4.247, 5.064, 9.66], [0.84, 8.974, 7.351], [9.62, 7.428, 8.517], [9.82, 1.981, 7.879], [0.315, 0.647, 5.859], [1.748, 7.169, 9.248], [5.934, 2.507, 5.453], [5.158, 8.145, 8.218], [6.749, 10.144, 11.36], [6.715, 0.992, 12.323], [3.134, 1.3, 8.869], [5.704, 9.074, 12.021], [5.305, 6.587, 7.835], [3.614, 3.77, 15.761], [7.894, 6.068, 7.354], [8.045, 5.401, 12.966], [7.062, 10.428, 5.407], [5.47, 2.73, 10.132], [6.581, 5.103, 5.295], [7.075, 1.338, 7.605], [5.059, 8.904, 5.17], [7.426, 7.683, 5.334], [4.936, 8.182, 9.815], [0.726, 7.798, 13.915], [6.318, 0.175, 9.901], [10.036, 4.504, 10.921], [0.003, 4.905, 5.882], [1.467, 10.311, 6.632], [2.9, 5.617, 5.676], [6.392, 8.9, 7.475], [5.436, 4.038, 5.761], [3.704, 3.905, 11.786], [10.482, 8.61, 16.236], [6.653, 5.154, 12.153], [0.161, 3.307, 5.729], [8.515, 2.015, 5.556], [8.001, 4.865, 14.533], [5.502, 0.728, 14.692], [10.3, 3.047, 10.276], [2.898, 2.845, 9.4], [5.447, 1.536, 13.268], [6.143, 1.54, 8.973], [7.073, 1.446, 5.987], [10.377, 5.223, 7.481], [4.625, 1.343, 8.185], [3.629, 8.592, 5.84], [9.082, 5.26, 9.816], [6.535, 8.962, 5.836], [9.963, 1.967, 6.259], [4.356, 5.309, 8.1], [7.633, 4.566, 17.046], [9.2, 5.596, 5.161], [4.048, 3.578, 10.258], [0.15, 10.304, 12.377], [4.523, 8.109, 11.386], [9.725, 0.576, 9.966], [1.372, 5.433, 5.208], [4.016, 4.548, 5.089], [2.956, 5.472, 7.302], [5.168, 4.098, 7.376], [2.117, 0.875, 7.706], [5.779, 3.105, 13.261], [3.246, 7.139, 5.269], [9.157, 5.873, 8.334], [7.787, 2.368, 9.756], [4.255, 7.424, 22.911], [5.589, 6.706, 17.397], [0.757, 10.238, 22.866], [6.048, 3.4, 18.178], [0.623, 9.068, 19.095], [0.757, 3.618, 21.376], [4.257, 8.87, 21.389], [3.121, 7.529, 15.587], [6.009, 5.033, 20.894], [2.654, 5.03, 18.8], [4.298, 3.896, 19.141], [9.342, 2.526, 14.136], [4.256, 3.618, 21.378], [5.516, 6.006, 14.432], [8.155, 10.199, 17.415], [6.009, 10.283, 20.904], [0.756, 4.984, 22.851], [7.754, 10.238, 22.865], [7.759, 4.985, 22.851], [2.507, 5.032, 20.895], [9.376, 6.602, 18.207], [0.802, 4.14, 19.066], [7.221, 0.082, 15.724], [7.754, 2.18, 22.907], [8.942, 4.288, 12.139], [7.754, 7.425, 22.909], [2.752, 9.716, 16.893], [6.006, 6.28, 22.481], [2.279, 10.116, 18.797], [4.254, 2.178, 22.909], [0.757, 8.872, 21.391], [9.32, 8.203, 14.455], [4.117, 7.983, 17.254], [2.507, 2.503, 21.094], [9.507, 7.757, 21.099], [7.756, 8.871, 21.39], [9.505, 10.284, 20.909], [6.746, 6.066, 15.978], [6.006, 7.757, 21.098], [2.506, 10.284, 20.906], [9.506, 6.279, 22.481], [9.505, 1.036, 22.49], [2.506, 6.28, 22.481], [8.604, 6.897, 13.069], [6.265, 10.06, 18.699], [0.756, 2.18, 22.905], [9.346, 4.715, 18.602], [6.006, 1.033, 22.488], [9.974, 3.552, 16.868], [2.397, 0.136, 12.139], [8.715, 10.127, 14.421], [2.43, 4.301, 16.848], [7.767, 3.656, 19.285], [5.081, 3.977, 16.418], [7.488, 2.038, 16.056], [9.505, 2.505, 21.095], [4.26, 10.236, 22.863], [7.938, 7.658, 15.806], [4.257, 4.984, 22.851], [4.273, 9.271, 19.1], [2.333, 10.014, 14.21], [5.629, 9.553, 16.79], [9.399, 8.581, 18.054], [9.507, 5.032, 20.893], [6.004, 2.504, 21.094], [7.755, 3.619, 21.376], [2.507, 7.758, 21.099], [1.692, 1.431, 18.483], [1.262, 2.491, 16.94], [2.506, 1.035, 22.489], [5.948, 1.479, 18.33], [0.756, 7.424, 22.91], [4.918, 5.112, 13.017], [2.788, 0.455, 10.217], [4.028, 1.097, 12.658], [3.007, 8.673, 11.707], [2.038, 3.809, 12.738], [3.091, 2.202, 15.874], [3.67, 0.369, 15.442], [0.869, 5.17, 11.564], [1.719, 8.591, 15.227], [1.644, 7.13, 11.161], [6.989, 3.146, 11.482], [8.563, 3.36, 15.597], [10.485, 1.162, 13.946], [1.347, 1.954, 13.01], [7.712, 8.769, 19.296], [4.385, 6.613, 12.026], [3.351, 4.359, 14.276], [8.258, 9.517, 11.423], [2.878, 6.882, 18.38], [0.514, 1.17, 15.679]]}, "structure_after_r2SCAN": {"cell_angstrom": [10.5, 10.5, 28.0], "elements": "O Si Si O Si Si O O O O O O O O Si Si O Si O O Si O Si O O O O O O O O O Si Si Si Si O Si O O O O O O O O O Si Si Si O O Si O Si Si Si O O Si O Si O O O O O O O O Si O O O O Hf O Hf Hf O O Hf O O Hf O O O O O O O O O Hf O O O O Hf Hf O Hf Hf Hf O O Hf O Hf O O Hf Hf Hf O Hf O Hf Hf O Hf O O O O O O O O O O O O Hf O O Hf O O Hf Hf O O Ti O O O Mg O Mg O Ti Mg Mg Ti Ti O O O O O O O", "tags": "00111101010010011110101010000111100000111001111110000100010111100000100121211221211121122222111212121221122221222221121211111112212111122221121211111111111111111111", "positions_angstrom": [[3.792, 8.636, 7.476], [7.759, 6.128, 5.743], [9.37, 2.02, 9.4], [0.248, 8.759, 10.293], [0.598, 8.065, 8.732], [9.778, 9.852, 10.961], [2.529, 9.743, 5.547], [4.261, 5.053, 9.654], [0.84, 8.974, 7.351], [9.625, 7.425, 8.51], [9.82, 1.981, 7.879], [0.315, 0.647, 5.859], [1.733, 7.122, 9.289], [5.934, 2.507, 5.453], [5.158, 8.145, 8.218], [6.744, 10.096, 11.307], [6.736, 0.942, 12.266], [3.14, 1.29, 8.849], [5.718, 9.034, 12.009], [5.305, 6.587, 7.835], [3.59, 3.498, 15.562], [7.894, 6.068, 7.354], [8.038, 5.321, 12.852], [7.062, 10.428, 5.407], [5.494, 2.709, 10.1], [6.581, 5.103, 5.295], [7.075, 1.338, 7.605], [5.059, 8.904, 5.17], [7.426, 7.683, 5.334], [4.964, 8.162, 9.812], [0.772, 7.696, 13.488], [6.303, 0.14, 9.861], [10.068, 4.475, 10.872], [0.003, 4.905, 5.882], [1.467, 10.311, 6.632], [2.9, 5.617, 5.676], [6.392, 8.9, 7.475], [5.436, 4.038, 5.761], [3.746, 3.86, 11.746], [10.64, 8.399, 15.904], [6.65, 5.054, 12.057], [0.161, 3.307, 5.729], [8.515, 2.015, 5.556], [8.066, 4.778, 14.413], [5.499, 0.65, 14.587], [10.356, 3.029, 10.232], [2.904, 2.824, 9.4], [5.451, 1.486, 13.185], [6.139, 1.522, 8.956], [7.073, 1.446, 5.987], [10.377, 5.223, 7.481], [4.625, 1.343, 8.185], [3.629, 8.592, 5.84], [9.093, 5.251, 9.809], [6.535, 8.962, 5.836], [9.963, 1.967, 6.259], [4.356, 5.309, 8.1], [7.623, 4.372, 16.876], [9.2, 5.596, 5.161], [4.078, 3.559, 10.217], [0.11, 10.206, 12.343], [4.536, 8.066, 11.37], [9.757, 0.574, 9.967], [1.372, 5.433, 5.208], [4.016, 4.548, 5.089], [2.956, 5.472, 7.302], [5.168, 4.098, 7.376], [2.117, 0.875, 7.706], [5.811, 3.045, 13.232], [3.246, 7.139, 5.269], [9.157, 5.873, 8.334], [7.819, 2.335, 9.764], [4.27, 6.983, 22.593], [5.683, 6.503, 17.247], [0.773, 9.797, 22.548], [6.093, 2.971, 17.846], [0.619, 8.658, 18.766], [0.772, 3.177, 21.058], [4.273, 8.429, 21.071], [3.142, 7.208, 15.243], [6.024, 4.592, 20.576], [2.708, 4.684, 18.53], [4.314, 3.5, 18.837], [9.133, 2.333, 13.924], [4.272, 3.176, 21.06], [5.628, 5.887, 14.405], [8.141, 9.968, 17.236], [6.024, 9.842, 20.586], [0.772, 4.542, 22.533], [7.77, 9.796, 22.547], [7.774, 4.544, 22.533], [2.522, 4.591, 20.577], [9.446, 6.259, 17.931], [0.837, 3.697, 18.746], [7.201, -0.041, 15.588], [7.77, 1.739, 22.589], [8.97, 4.224, 12.074], [7.77, 6.983, 22.591], [2.8, 9.356, 16.613], [6.021, 5.839, 22.163], [2.255, 9.717, 18.5], [4.27, 1.737, 22.591], [0.772, 8.43, 21.073], [9.413, 8.134, 14.227], [4.126, 7.641, 16.935], [2.523, 2.062, 20.776], [9.522, 7.316, 20.781], [7.772, 8.43, 21.072], [9.521, 9.842, 20.591], [6.928, 5.981, 15.881], [6.021, 7.316, 20.78], [2.521, 9.843, 20.588], [9.521, 5.837, 22.163], [9.52, 0.595, 22.172], [2.522, 5.838, 22.163], [8.542, 6.833, 12.965], [6.256, 9.65, 18.421], [0.772, 1.739, 22.587], [9.354, 4.379, 18.355], [6.021, 0.591, 22.17], [9.962, 3.347, 16.584], [2.411, 0.1, 12.06], [8.653, 9.994, 14.288], [2.394, 4.039, 16.609], [7.813, 3.198, 18.969], [5.051, 3.639, 16.209], [7.411, 1.925, 16.064], [9.521, 2.064, 20.777], [4.276, 9.795, 22.545], [8.209, 7.536, 15.791], [4.273, 4.542, 22.533], [4.277, 8.866, 18.798], [2.438, 9.862, 14.048], [5.648, 9.228, 16.465], [9.354, 8.231, 17.679], [9.523, 4.591, 20.575], [6.02, 2.063, 20.776], [7.771, 3.178, 21.058], [2.522, 7.317, 20.781], [1.673, 1.022, 18.197], [1.238, 2.242, 16.78], [2.522, 0.593, 22.17], [5.852, 1.049, 18.038], [0.772, 6.983, 22.592], [4.928, 5.045, 12.979], [2.801, 0.397, 10.157], [4.039, 1.078, 12.542], [3.031, 8.639, 11.66], [2.042, 3.743, 12.615], [3.024, 1.945, 15.649], [3.734, 0.136, 15.332], [0.883, 5.134, 11.541], [1.817, 8.354, 14.891], [1.538, 7.166, 11.239], [7.017, 3.081, 11.446], [8.505, 3.199, 15.422], [10.407, 1.082, 13.772], [1.311, 1.892, 12.911], [7.728, 8.335, 18.968], [4.44, 6.584, 12.043], [3.359, 4.23, 14.149], [8.246, 9.447, 11.334], [2.929, 6.522, 18.073], [0.428, 0.99, 15.481]]}, "run_times": ["melt and quench of 2 cells with the learned potential PET-MAD, 64 runs (164 atoms): 3,174 to 5,339 s each on 4 vCPUs (AMD EPYC, Intel Xeon).", "r²SCAN relaxation, 128 runs (164 atoms): 105 to 850 s each on 16 vCPUs (AMD EPYC, Intel Xeon).", "HSE06 single point, 4 runs (164 atoms): 424 to 1,184 s each on 16 vCPUs (AMD EPYC, Intel Xeon)."]}